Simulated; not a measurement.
{"formula": "ScZr2Au6", "space_group": "C2/m", "property": "orbital make-up of the electronic states", "method": {"name": "r²SCAN, with Löwdin's projections of the states", "program": "our DFT code", "known_error": "In our tests on 61 crystals, our DFT code and VASP agreed within 0.05 eV on a centre and 1 point on a share nine times in ten, but another choice of orbitals often changes a share by 10 to 60% of itself, and typically moves a centre by 0.1 eV, or by 0.3 for an early metal's d and 0.7 for a metal's p."}, "notes": ["Our DFT code projects the states on free atoms' orbitals, made orthogonal by Löwdin's method, and our own script averages over energy, so counts and shares are approximate.", "A shell's centre is the mean energy of the middle 80% of its filled states, over all its element's atoms, and its marks are the means around their 10% and 90% points. Its count includes its share of the bonds, so a formally empty shell has one too.", "Energies are from the Fermi level, and states are counted down to −12 eV, or −17 for Sc 3d and Zr 4d. A shell may have gaps between its marks, so its centre is a mean and needn't be a level. Weight in a distant band can pull a mark far out, and the centre too.", "Densities of states are of both spins, and are converged to about 5%, except beside narrow peaks and in dips. Those at the Fermi level are averaged over about 0.1 eV, so beside a steep edge they take in its tail.", "The rest of the states lies in shells that aren't named, such as most elements' outer s, or in no orbital, as between the atoms. Most metals' empty p shells aren't projected on, so their neighbours' counts and shares take in part of that weight.", "The d shell of Sc is wide enough to take in part of the neighbours' states, so its weight in the filled states and at the Fermi level can be too high.", "These states are calculated without spin–orbit coupling, which would split Au 5d."], "structure": {"cell": {"a": 5.006, "b": 15.526, "c": 5.009, "beta": 119.64}, "sites": [["Sc", "2a", 0, 0, 0], ["Zr", "4h", 0, 0.1642, 0.5], ["Au", "4i", 0.3311, 0, 0.6685], ["Au", "8j", 0.1693, 0.3353, 0.8353]], "relaxed_in": "r²SCAN", "starting_structure": "a calculated one from the Alexandria database"}, "values": {"filled_shells": {"Sc 3d": {"electrons_per_atom": 1.8, "centre_eV": -2.96, "lower_mark_eV": -6.5, "upper_mark_eV": -0.4}, "Zr 4d": {"electrons_per_atom": 3.1, "centre_eV": -2.79, "lower_mark_eV": -6.5, "upper_mark_eV": -0.4}, "Au 5d": {"electrons_per_atom": 9.6, "centre_eV": -5.17, "lower_mark_eV": -6.5, "upper_mark_eV": -3.6}}, "states_at_the_fermi_level_per_eV_per_atom": 0.36, "mean_states_per_eV_per_atom_in_ranges_from_the_fermi_level": {"−1.5 to 0 eV": 0.42, "−0.3 to 0 eV": 0.38, "0 to 0.3 eV": 0.39, "0 to 1.5 eV": 0.67}, "shares_at_the_fermi_level_percent": {"Zr 4d": 48, "Sc 3d": 14, "Au 5d": 10, "the rest": 28}, "states_at_the_fermi_level_per_eV_per_atom_of_its_element": {"Sc 3d": 0.46, "Zr 4d": 0.77, "Au 5d": 0.053}}, "ground_state": {"method": "r²SCAN", "program": "our DFT code", "energy_above_hull_meV_per_atom": 47, "magnetic_order": "none"}, "notes_on_the_results": {"notes": ["Within 1.5 eV of the Fermi level the density of states, per eV and atom and averaged over about 0.1 eV, is highest (1.28) at the upper end of that range. Within 1.5 eV of the Fermi level it is lowest (0.30) at −1.25 eV."]}, "run_times": {"this_property": ["Our DFT code, r²SCAN single point with density of states (9 atoms, 648 k-points, 3,840-point k-mesh for the density of states): 70 s on 16 vCPUs (AMD EPYC)."]}}